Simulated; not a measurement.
{"formula": "Ba4Au3", "space_group": "C2/m", "property": "optical response and colour of a metal", "method": {"name": "r²SCAN", "program": "dft", "known_error": "In our tests on 21 metals, its reflectance near 633 nm missed the measured one by 4 percentage points in the median, but by 19 to 28 in copper, TiN and AuAl₂, and in an earlier test by 38 in VN."}, "notes": ["The spectrum is that of independent particles, without local fields or spin–orbit coupling. The free electrons' damping isn't calculated, but taken as 0.1 eV. The transitions between bands are smeared by 0.1 eV, and their lifetimes, which would smooth peaks and dips, are left out.", "A reflectance is a flat surface's at normal incidence, and the colour is that of its mirror reflection in daylight. They and ε are means over polarisations. The film is free-standing and has that mean ε, and the sunlight is AM1.5G. The sphere is far smaller than the wavelength, and a value for a range is a mean over photon energy.", "r²SCAN puts the filled d bands of Au too high, so any transitions from them begin too low, in a true metal by some tenths of an eV.", "The lowest plasmon is taken as the first energy at which ε₁ rises through zero with an ε₂ under 2, or under 5 if that zero is sharp. The strongest peak of energy loss can lie far higher."], "structure": {"cell": {"a": 17.268, "b": 4.778, "c": 8.174, "beta": 118.41}, "sites": [["Ba", "4i", 0.131, 0, 0.4592], ["Ba", "4i", 0.3729, 0, 0.0338], ["Au", "2a", 0, 0, 0], ["Au", "4i", 0.2534, 0, 0.2525]], "relaxed_in": "r²SCAN", "starting_structure": "a calculated one from the Alexandria database"}, "values": {"unscreened_plasma_energy_of_free_electrons_eV": 2.41, "least_unscreened_plasma_energy_over_polarisations_eV": 2.07, "polarisation_of_plasmon_and_onset": "in the direction in which the crystal conducts best", "lowest_plasmon_eV": 2.97, "interband_onset_eV": null, "width_of_clear_window_above_plasmon_eV": 0.36, "reflectance_percent": {"450 nm": 49, "550 nm": 67, "633 nm": 66, "650 nm": 66}, "permittivity_at_633_nm": {"ε1": -7.7, "ε2": 7.2}, "interband_ε2": {"0.5 eV": 40, "0.75 eV": 32, "1 eV": 26, "1.25 eV": 25, "1.5 eV": 16, "2 eV": 6.6, "3 eV": 1.1, "5 eV": 4.2}, "plasmonic_quality_−ε1/ε2_at_633_nm": 1.1, "colour_CIELAB": {"L*": 85, "a*": -10, "b*": 16, "C*": 19}, "sunlight_absorbed_by_an_opaque_piece_percent": 41, "daylight_through_a_10_nm_film_percent": 60, "width_of_hyperbolic_range_eV": 0.0, "absorption_of_a_small_sphere_in_water_um2_per_um3": {"400 to 700 nm": 55, "700 to 1350 nm": 7.2}, "mean_interband_ε2_from_800_to_2500_nm": 27}, "ground_state": {"method": "r²SCAN", "program": "dft", "energy_above_hull_meV_per_atom": 23, "magnetic_order": "none"}, "notes_on_the_results": {"notes": ["The free electrons' plasma energy is 2.41 eV (2.7 at 18° from a, 2.5 along b and 2.1 at 11° from c). The plasmon is given for light polarised in the direction in which the crystal conducts best. That polarisation's ε₁ first rises through zero at 0.51 eV, but with an ε₂ of 47 that is too damped to count as a plasmon. The lowest zero that is sharp, or has little loss, is the plasmon at 2.97 eV.", "Up to 8 eV, the mean ε₂ of the transitions between bands has a local peak of 5.2 at 5.3 eV. For light polarised in the direction in which the crystal conducts best, the ε₂ of the transitions between bands is already over 1 at 0.3 eV, the lowest energy that is looked at, so no onset is given. But it falls under 1 higher up. Counting only energies below 5 eV, it stays there longest from 2.76 eV, and that stretch ends at 3.33 eV. It stays under 1 from the plasmon up to 3.33 eV, which is a clear window of 0.36 eV.", "At 633 nm, by axis, ε is −9.4 + 5.4i at 10° from a, −7.8 + 8.8i nearly perpendicular to the ab plane and −5.9 + 7.5i along b. Depending on the polarisation, the reflectance runs from 59 to 75%, a contrast of 16 points.", "Between 0.5 and 5 eV, a small sphere of it in water absorbs with its most prominent peak at 2.52 eV, where its cross-section for each volume is 148 μm² per μm³ and ε is −3.0 + 1.3i for the polarisation that absorbs most. The sphere's plasmon needs ε₁ near −3.5 and a small ε₂.", "From 6.98 eV to 7.59 eV, ε₁ is negative for one polarisation and positive for another, and that is the widest of several such stretches. But to count as hyperbolic it has to be larger in size than ε₂ in both, and no such range is 0.05 eV wide. Within that stretch it comes nearest at 7.52 eV, where ε is −0.14 + 1.4i nearly perpendicular to the ab plane and 0.14 + 1.4i at 5° from a."]}, "run_times": {"this_property": ["r²SCAN single point with independent-particle optics (7 atoms, 243 k-points, 148 bands, k·p interpolation between the k-points): 2.3 min on 4 vCPUs (AMD EPYC)."]}}